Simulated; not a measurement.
{"material": "amorphous SiO₂/largely crystalline HfO₂ with an oxide layer of 75% Al and 25% Sn", "family": "dipole layers between amorphous silica and largely crystalline hafnia", "design": {"dopant": "Sn", "codopant": "Al", "share": 75}, "added_cations_1e14_per_cm2": {"Al": 5.44, "Sn": 1.81}, "method": "Learned potentials made this structure. NEP89 quenched the two films, and PET-MAD relaxed them, and then, with every mass set to 25 u, melted the middle of the stack at 5000 K, held it at 3200 K for 4.5 ps, cooled it to 1400 K in 9 ps and then to 100 K, and relaxed it. r²SCAN at 500 eV (PAW, Γ point, dipole correction) then relaxed it for up to 12 steps, towards 0.12 eV/Å. Atoms tagged 0 stayed where the potentials put them, and those tagged 2 moved as one body. The undoped stacks' and crystalline oxides' values were calculated beforehand in the DFT code, with the same PAW files. A threshold shift is the vacuum step of a blank, which is the same stack with a layer of HfO₂, less this stack's.", "check_against_measurements": "This method missed its check: for six elements, differences between mean shifts were 0.32 V off, where 0.25 was allowed and predicting no change gives 0.44. That supports a large change's direction, and not its size. The other quantities are unchecked. Measured with Al alone, in other stacks: +40 mV for each 10¹⁴/cm² (Suarez-Segovia et al., IEEE Electron Device Letters), and +0.12 V for 0.56 nm of its oxide (Zheng et al., IEEE Transactions on Electron Devices, 2022). No measured shift was compared for Sn.", "limits": "There is no silicon channel, gate metal or fixed charge, and the layer was put at the interface by hand. The potentials have no explicit long-range electrostatics. PET-MAD's energies favour large dipoles more than r²SCAN's do, so it probably exaggerates differences between layers. The slab's free faces can set its gap. The melt's height is fixed by an assumed volume for each oxide, which the added thickness mostly repeats.", "note": "This is one small glass. Its step scatters from glass to glass by 0.6 to 1.2 V, depending on the layer, so only the mean of many is a prediction. A state's shares are as the DFT code divides it among the atoms, and another division would give other shares.", "zero_of_the_shifts": "The blank only adds HfO₂ to HfO₂, which should shift nothing, yet its vacuum step lies 0.26 ± 0.05 V from that of the stack with no layer, for an unknown cause. So the zero of these shifts is unsure by about that much, and those from the blank were mostly more negative than the measured ones. This layer's mean shift is negative from the blank and positive from the stack with no layer, so the calculation doesn't show which way it moves a threshold.", "threshold_shift_of_all_cells_V": {"mean": -0.05, "standard_error": 0.076, "cells": 117, "mean_from_the_stack_with_no_layer": 0.253}, "r2SCAN": {"vacuum_step_hafnia_less_silica_eV": -1.484, "slab_gap_eV": 2.855, "highest_filled_state_shares": {"Si": 0.0, "O": 0.95, "Hf": 0.05, "Al": 0.0, "Sn": 0.0}, "lowest_empty_state_shares": {"Si": 0.02, "O": 0.56, "Hf": 0.07, "Al": 0.04, "Sn": 0.31}, "threshold_shift_V": 0.633, "largest_force_left_eV_per_angstrom": 0.087, "dopants": {"Al": {"effective_coordination_number": 4.41, "oxygen_bond_angstrom": 1.827, "share_of_its_oxygens_on_Si": 0.11, "share_of_its_oxygens_on_Hf": 0.74}, "Sn": {"effective_coordination_number": 4.92, "oxygen_bond_angstrom": 2.041, "share_of_its_oxygens_on_Si": 0.44, "share_of_its_oxygens_on_Hf": 0.33}}, "Si_O_Si_bridges": 43, "oxygens_on_one_Si": 10, "O_O_bonds": 0}, "structure_from_the_learned_potentials": {"cell_angstrom": [10.5, 10.5, 29.0], "elements": "Si O Si O O O O O O Si O O O O Si Si O Si O Si O O O O Si O Si Si O O Si O O Si Si Si O O O Si O Si O O O Si Si Si Si O O O O O O O O O O O Si Si O O Si O O Si O O O O O O O Hf Hf O O Hf O O O Hf O O Hf O Hf O O Hf O Hf O O Hf Hf O O Hf O O Hf O O O O Hf Hf Hf O O O O O Hf O Hf O O O O O O O O Hf Hf O O O Hf Hf Hf O O O O O O Hf Hf O O Al Sn O O Al O O O O Al Sn Al O Al O Al O O O O", "tags": "000101000011010100011110011110011111011001010010000110010001110111100011112121111121212121212111112212112121222211122122222112111221221212221222111111111111111111111", "positions_angstrom": [[9.522, 5.212, 6.611], [1.116, 10.161, 7.822], [8.882, 2.516, 6.604], [2.006, 9.853, 11.79], [2.77, 6.05, 5.778], [7.49, 0.47, 13.234], [8.828, 3.955, 5.827], [6.67, 3.954, 9.177], [2.35, 8.626, 5.896], [1.227, 9.735, 6.232], [8.949, 7.113, 14.534], [10.366, 5.616, 12.22], [7.623, 1.512, 6.337], [4.582, 8.262, 10.283], [9.323, 7.994, 6.551], [3.402, 4.412, 9.351], [2.025, 3.406, 5.516], [4.542, 7.228, 9.062], [2.175, 1.933, 7.567], [3.111, 0.338, 11.152], [8.51, 1.14, 10.89], [0.84, 1.781, 9.833], [2.771, 1.847, 11.626], [5.944, 7.46, 8.243], [6.15, 8.318, 6.863], [4.592, 10.411, 11.631], [8.968, 5.696, 11.386], [10.052, 7.971, 9.663], [2.941, 0.295, 9.533], [8.635, 5.38, 7.979], [1.447, 2.0, 6.11], [6.867, 9.651, 10.435], [6.204, 2.09, 11.146], [10.226, 8.137, 14.326], [0.532, 4.455, 13.14], [1.566, 2.727, 10.981], [1.71, 0.561, 5.389], [4.31, 3.119, 9.648], [6.053, 8.354, 12.49], [3.375, 7.465, 6.347], [9.518, 6.581, 5.768], [7.494, 1.641, 12.075], [7.717, 8.217, 6.443], [4.229, 5.766, 9.712], [3.365, 7.484, 7.972], [2.111, 4.739, 6.492], [1.47, 8.34, 11.836], [8.258, 4.146, 8.954], [6.875, 0.624, 7.503], [3.033, 4.495, 7.788], [9.944, 7.774, 8.057], [6.53, 0.974, 18.113], [0.61, 3.123, 12.223], [5.924, 9.937, 6.955], [8.842, 2.826, 8.202], [9.584, 9.446, 10.122], [4.935, 7.755, 5.892], [0.576, 4.932, 6.991], [10.242, 9.147, 5.862], [1.028, 7.813, 10.353], [8.26, 10.326, 9.964], [5.831, 2.643, 9.659], [5.98, 1.523, 8.496], [9.038, 6.947, 10.375], [5.545, 9.171, 11.213], [8.884, 4.377, 10.428], [0.144, 8.404, 12.81], [1.67, 0.915, 8.719], [10.326, 1.927, 6.232], [8.086, 10.448, 8.348], [2.097, 4.117, 10.288], [2.624, 7.43, 12.516], [4.524, 10.324, 16.192], [6.767, 8.751, 15.235], [1.346, 4.684, 23.607], [9.904, 5.759, 15.957], [8.351, 6.129, 22.077], [8.798, 6.594, 17.466], [8.566, 10.105, 17.121], [9.902, 7.386, 19.212], [7.726, 5.937, 12.388], [1.408, 0.953, 19.944], [6.594, 2.293, 21.601], [10.137, 1.962, 19.421], [1.339, 2.24, 23.544], [0.6, 6.513, 17.481], [3.094, 3.536, 23.183], [1.007, 6.166, 19.865], [6.596, 3.543, 23.187], [5.279, 6.498, 19.914], [4.849, 9.934, 23.603], [4.5, 5.7, 18.302], [10.092, 7.536, 21.586], [2.106, 7.831, 16.963], [8.288, 0.935, 19.875], [0.876, 7.259, 15.128], [1.506, 4.9, 18.344], [3.007, 2.21, 19.476], [6.599, 10.263, 21.79], [8.352, 9.941, 23.601], [6.668, 2.375, 19.524], [3.099, 5.007, 21.791], [8.339, 8.704, 19.64], [5.281, 8.387, 16.7], [10.095, 10.262, 21.78], [0.322, 8.835, 18.23], [3.094, 2.286, 21.595], [8.039, 4.586, 16.084], [4.849, 0.877, 22.081], [10.099, 8.79, 23.169], [1.346, 0.874, 22.068], [10.087, 2.29, 21.59], [3.576, 7.83, 15.482], [5.92, 4.0, 18.508], [8.061, 6.202, 19.82], [8.347, 2.248, 23.553], [4.849, 6.125, 22.08], [1.863, 1.858, 15.535], [3.1, 8.788, 23.173], [6.609, 7.541, 21.595], [3.102, 7.534, 21.591], [3.101, 10.259, 21.783], [4.843, 4.686, 23.611], [6.246, 8.836, 18.449], [6.006, 6.372, 17.158], [1.348, 7.493, 23.539], [4.833, 1.52, 20.013], [3.226, 6.439, 14.062], [6.832, 7.114, 13.704], [8.358, 7.497, 23.552], [6.598, 5.014, 21.798], [0.268, 4.034, 16.856], [8.346, 0.881, 22.075], [1.348, 6.12, 22.073], [7.609, 5.079, 18.079], [4.842, 2.243, 23.557], [8.482, 3.401, 18.939], [4.854, 7.494, 23.55], [8.348, 4.691, 23.608], [10.097, 5.008, 21.787], [2.886, 5.688, 17.009], [6.604, 8.791, 23.179], [10.094, 3.537, 23.179], [1.35, 9.934, 23.594], [9.882, 9.526, 15.132], [6.774, 7.644, 19.797], [8.081, 3.115, 14.771], [1.046, 3.309, 19.412], [9.969, 4.238, 14.391], [5.382, 1.239, 16.831], [1.933, 4.926, 13.798], [3.333, 4.185, 19.074], [7.838, 3.035, 12.858], [5.175, 6.099, 14.01], [2.84, 0.674, 16.312], [7.944, 10.493, 15.168], [10.428, 10.04, 16.98], [3.773, 7.835, 18.042], [7.636, 10.043, 18.643], [9.345, 1.704, 15.288], [0.343, 2.365, 16.125], [3.738, 1.718, 17.544], [1.747, 9.816, 16.513], [0.058, 1.27, 17.564], [6.627, 1.73, 15.579]]}, "structure_after_r2SCAN": {"cell_angstrom": [10.5, 10.5, 29.0], "elements": "Si O Si O O O O O O Si O O O O Si Si O Si O Si O O O O Si O Si Si O O Si O O Si Si Si O O O Si O Si O O O Si Si Si Si O O O O O O O O O O O Si Si O O Si O O Si O O O O O O O Hf Hf O O Hf O O O Hf O O Hf O Hf O O Hf O Hf O O Hf Hf O O Hf O O Hf O O O O Hf Hf Hf O O O O O Hf O Hf O O O O O O O O Hf Hf O O O Hf Hf Hf O O O O O O Hf Hf O O Al Sn O O Al O O O O Al Sn Al O Al O Al O O O O", "tags": "000101000011010100011110011110011111011001010010000110010001110111100011112121111121212121212111112212112121222211122122222112111221221212221222111111111111111111111", "positions_angstrom": [[9.522, 5.212, 6.611], [1.116, 10.161, 7.822], [8.882, 2.516, 6.604], [2.041, 9.782, 11.771], [2.77, 6.05, 5.778], [7.313, 0.485, 13.089], [8.828, 3.955, 5.827], [6.67, 3.954, 9.177], [2.35, 8.626, 5.896], [1.227, 9.735, 6.232], [8.78, 7.233, 14.357], [10.216, 5.609, 12.293], [7.623, 1.512, 6.337], [4.547, 8.286, 10.26], [9.323, 7.994, 6.551], [3.38, 4.426, 9.35], [2.025, 3.406, 5.516], [4.542, 7.228, 9.062], [2.175, 1.933, 7.567], [3.098, 0.324, 11.153], [8.457, 1.169, 10.818], [0.819, 1.771, 9.815], [2.713, 1.823, 11.645], [5.944, 7.46, 8.243], [6.15, 8.318, 6.863], [4.585, 10.421, 11.633], [8.857, 5.7, 11.393], [10.015, 7.956, 9.668], [2.944, 0.31, 9.536], [8.635, 5.38, 7.979], [1.447, 2.0, 6.11], [6.857, 9.631, 10.435], [6.098, 2.08, 11.088], [10.048, 8.267, 14.154], [0.431, 4.397, 13.102], [1.536, 2.717, 10.96], [1.71, 0.561, 5.389], [4.272, 3.122, 9.602], [5.982, 8.306, 12.458], [3.375, 7.465, 6.347], [9.518, 6.581, 5.768], [7.406, 1.666, 11.962], [7.717, 8.217, 6.443], [4.228, 5.768, 9.715], [3.365, 7.484, 7.972], [2.111, 4.739, 6.492], [1.435, 8.292, 11.811], [8.258, 4.146, 8.954], [6.875, 0.624, 7.503], [3.033, 4.495, 7.788], [9.944, 7.774, 8.057], [6.23, 1.133, 17.823], [0.515, 3.108, 12.143], [5.924, 9.937, 6.955], [8.842, 2.826, 8.202], [9.572, 9.442, 10.122], [4.935, 7.755, 5.892], [0.576, 4.932, 6.991], [10.242, 9.147, 5.862], [0.998, 7.763, 10.326], [8.244, 10.311, 9.953], [5.791, 2.663, 9.613], [5.98, 1.523, 8.496], [8.97, 6.968, 10.402], [5.518, 9.174, 11.197], [8.866, 4.39, 10.426], [0.034, 8.495, 12.662], [1.67, 0.915, 8.719], [10.326, 1.927, 6.232], [8.086, 10.448, 8.348], [2.083, 4.115, 10.295], [2.468, 7.322, 12.573], [4.248, 10.525, 15.934], [6.554, 8.857, 15.122], [1.033, 4.821, 23.309], [9.752, 5.877, 15.744], [8.039, 6.266, 21.779], [8.612, 6.697, 17.214], [8.315, 10.269, 16.93], [9.624, 7.549, 18.961], [7.57, 5.885, 12.362], [1.101, 1.118, 19.639], [6.282, 2.431, 21.303], [9.84, 2.188, 19.116], [1.027, 2.378, 23.246], [0.408, 6.672, 17.261], [2.782, 3.674, 22.885], [0.731, 6.318, 19.614], [6.283, 3.681, 22.89], [4.994, 6.599, 19.617], [4.536, 10.072, 23.306], [4.248, 5.846, 17.97], [9.78, 7.673, 21.288], [1.83, 8.063, 16.764], [7.99, 1.093, 19.584], [0.684, 7.381, 14.959], [1.28, 5.056, 18.114], [2.696, 2.358, 19.197], [6.286, 10.4, 21.492], [8.039, 10.078, 23.304], [6.361, 2.527, 19.229], [2.786, 5.145, 21.494], [8.039, 8.834, 19.356], [4.989, 8.607, 16.463], [9.783, 10.4, 21.482], [0.051, 8.996, 17.975], [2.781, 2.424, 21.298], [7.776, 4.812, 15.76], [4.536, 1.015, 21.784], [9.786, 8.927, 22.872], [1.034, 1.012, 21.771], [9.775, 2.427, 21.292], [3.341, 8.074, 15.3], [5.652, 4.125, 18.146], [7.758, 6.347, 19.532], [8.034, 2.385, 23.255], [4.536, 6.263, 21.782], [1.541, 2.015, 15.185], [2.788, 8.926, 22.876], [6.296, 7.679, 21.297], [2.79, 7.672, 21.293], [2.788, 10.396, 21.485], [4.53, 4.824, 23.314], [5.907, 9.044, 18.254], [5.803, 6.579, 16.936], [1.036, 7.63, 23.241], [4.526, 1.67, 19.707], [3.05, 6.388, 14.2], [6.682, 7.064, 13.695], [8.046, 7.635, 23.254], [6.285, 5.151, 21.5], [0.01, 4.174, 16.734], [8.034, 1.019, 21.777], [1.035, 6.258, 21.775], [7.339, 5.246, 17.799], [4.529, 2.381, 23.259], [8.193, 3.559, 18.653], [4.541, 7.631, 23.252], [8.036, 4.829, 23.31], [9.785, 5.145, 21.49], [2.667, 5.809, 16.557], [6.291, 8.928, 22.882], [9.782, 3.675, 22.881], [1.037, 10.072, 23.296], [9.663, 9.645, 14.95], [6.456, 7.786, 19.506], [7.75, 3.222, 14.607], [0.782, 3.512, 19.232], [9.891, 4.105, 14.368], [5.071, 1.46, 16.566], [1.803, 4.869, 13.783], [3.086, 4.343, 18.764], [7.775, 3.07, 12.697], [5.007, 6.092, 14.093], [2.549, 0.888, 15.993], [7.709, 10.593, 15.002], [10.181, 10.246, 16.757], [3.481, 7.91, 17.831], [7.336, 10.208, 18.414], [9.002, 1.8, 15.12], [0.041, 2.597, 15.773], [3.423, 1.942, 17.226], [1.498, 10.024, 16.301], [-0.187, 1.486, 17.279], [6.302, 1.917, 15.322]]}, "run_times": ["melt and quench of 2 cells with the learned potential PET-MAD, 64 runs (165 atoms): 2,051 to 6,573 s each on 4 vCPUs (AMD EPYC, Intel Xeon).", "r²SCAN relaxation, 127 runs (165 atoms): 98 to 1,062 s each on 16 vCPUs (AMD EPYC, Intel Xeon).", "HSE06 single point, 3 runs (165 atoms): 389 to 684 s each on 16 vCPUs (AMD EPYC)."]}